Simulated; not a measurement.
{"formula": "Ga2Se3", "space_group": "Cc", "property": "an insulator's quasiparticle gap, as photoemission measures it", "method": {"name": "G₀W₀, starting from the crystal as relaxed in r²SCAN", "program": "dft", "settings": {"start": "r²SCAN"}, "as_run": ["G₀W₀ from r²SCAN, by the DFT code, on the structure that r²SCAN relaxed in the DFT code, with the screening's full dependence on frequency and without spin–orbit coupling or phonons."], "by_quantity": ["band gap, least direct gap: G₀W₀ from r²SCAN"], "in_general": "One step of many-body perturbation theory corrects a starting functional's band edges for screened exchange and correlation. Excitons, phonons and spin–orbit coupling, which usually lower absorption edges, are left out. Started from r²SCAN it averaged 0.1 eV above 24 simple solids' measured gaps, and started from HSE06 0.3, scattering by 0.2. From r²SCAN, shallow filled d levels left gaps too narrow, by 1.4 eV in CuCl and 0.5 in ZnO, probably partly because our basis is incomplete. The DFT code calculates the quasiparticle levels. Our own scripts extrapolate them in plane waves and k-points, interpolate the corrections onto the crystal's denser bands, and for heavy atoms may estimate spin–orbit coupling from its effect in r²SCAN."}, "notes": ["G₀W₀ from r²SCAN, by the DFT code, on the structure that r²SCAN relaxed in the DFT code, with the screening's full dependence on frequency and without spin–orbit coupling or phonons."], "structure": {"cell": {"a": 6.727, "b": 11.829, "c": 6.696, "beta": 108.6}, "sites": [["Ga", "4a", 0, 0.085, 0], ["Ga", "4a", 0.032, 0.2514, 0.5036], ["Se", "4a", 0.1342, 0.4146, 0.3631], ["Se", "4a", 0.145, 0.2565, 0.8898], ["Se", "4a", 0.1617, 0.0782, 0.3849]], "relaxed_in": "r²SCAN", "starting_structure": "a measured one from the Crystallography Open Database"}, "values": {"band_gap_by_G₀W₀_from_r²SCAN_in_eV": 2.45, "least_direct_gap_by_G₀W₀_from_r²SCAN_in_eV": 2.45, "excess_of_the_least_direct_gap_over_the_band_gap_by_G₀W₀_from_r²SCAN_in_eV": 0}, "notes_on_the_results": {"notes": ["Band gap by G₀W₀: 2.45 eV, direct, at Γ.", "In r²SCAN, G₀W₀'s two edge states lie 1.63 eV apart. With bare exact exchange in place of r²SCAN's exchange and correlation they would lie 7.7 eV apart, so screening takes back 5.3 eV. The quasiparticles' weights Z are 0.76 at the top and 0.79 at the bottom.", "Convergence: 24 k-points, with the screening and the empty bands cut off at 100 eV, give an unconverged 2.43 eV. Extrapolating the mesh, from 12 and 24 points, changes that by +0.05 eV. Extrapolating the basis, by runs with harder PAW files and cutoffs of up to 260 eV on a coarser mesh, and by a remainder that is fitted to higher cutoffs in small cells, changes it by −0.02 eV. The numerical error is about ±0.07 eV, mostly from the basis.", "Spin–orbit coupling narrows r²SCAN's gap by 0.05 eV."], "on_the_method": {"caveats": ["The numerical error is about ±0.07 eV, mostly from the basis."], "uncertainty_of_the_calculation": {"band gap": "0.07 eV"}}}, "run_times": {"this_calculation": ["G₀W₀@r²SCAN quasiparticle energies with their ground state, 4 runs (10 atoms): from 10 s (4 k-points, 647 bands, 100 eV screening cutoff) to 47 s (4 k-points, 1,305 bands, 165 eV screening cutoff) on 4 vCPUs (AMD EPYC), summing to 2.1 min.", "G₀W₀@r²SCAN quasiparticle energies with their ground state, 2 runs (10 atoms): 23 s (24 k-points, 647 bands, 100 eV screening cutoff) and 31 s (4 k-points, 2,494 bands, 260 eV screening cutoff) on 16 vCPUs (AMD EPYC).", "r²SCAN single point with band energies, 2 runs (10 atoms, 36 k-points): 10 s (bands at 1 k-point) and 20 s (bands at 9 k-points) on 4 vCPUs.", "r²SCAN+SOC single point with band energies (10 atoms, 36 k-points, with a search for the band edges over many further k-points): 43 s on 16 vCPUs (Intel Xeon).", "Together these used 36 vCPU-minutes."]}}